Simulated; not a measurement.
{"formula": "VOTe", "space_group": "Pmmn", "property": "one free layer's structure and bands, and the energy to peel it off the crystal", "method": {"name": "r²SCAN+rVV10", "program": "dft", "known_error": "Layers with moments or a Hubbard U are all but untested against measurement, and in our tests of r²SCAN+rVV10 on others its exfoliation energies lay within the wide scatter of measurements for three crystals and 35% under the one measurement for a fourth, and of gapless layers only graphene has been compared, whose work function it put 0.3 eV too low."}, "notes": ["The layer's values leave out spin–orbit coupling.", "The free layer keeps the order of spins that it has within the crystal, and no other was tried.", "Without a Hubbard U, r²SCAN can turn an insulating oxide or halide with moments into a metal, so the real layer may have a gap.", "The shortest contact between the crystal's layers is Te–Te.", "The layer was relaxed with about 14 Å of vacuum between its images, keeping its symmetry, and wasn't tested for distortions or unstable vibrations. Its cell is converged to about 0.3% by its stress, with any steps made between relaxations in fixed cells.", "The space group and the ground state are the bulk crystal's, as are the sizes of the errors in the later notes, though their warnings about the method hold for the layer too.", "The remaining notes are on the crystal's structure and ground state.", "Without a U, r²SCAN+rVV10 can turn an insulating oxide or halide with moments into a metal.", "r²SCAN+rVV10 can give a metal moments that are too large, or that the real one lacks, and can choose the wrong order."], "caution": "The crystal's structure or ground state is in some doubt; see the notes after the results.", "structure": {"free_layer": {"layer_group_in_its_standard_setting": "pmmn", "cell": {"a": 3.23, "b": 3.56, "gamma": 90.0}, "columns": ["element", "x", "y", "height_Å", "moment_within_its_sphere_μB"], "atoms": [["V", 0.75, 0.75, -1.035, 1.39], ["V", 0.25, 0.25, 1.035, 1.39], ["O", 0.75, 0.25, -0.079, -0.04], ["O", 0.25, 0.75, 0.079, -0.04], ["Te", 0.25, 0.25, -2.869, -0.17], ["Te", 0.75, 0.75, 2.869, -0.17]], "relaxed_in": "r²SCAN+rVV10"}, "bulk_crystal": {"origin_choice": 2, "cell": {"a": 3.228, "b": 3.567, "c": 9.137}, "sites": [["V", "2a", 0.25, 0.25, 0.1135], ["O", "2b", 0.25, 0.75, 0.0086], ["Te", "2a", 0.25, 0.25, 0.6878]], "relaxed_in": "r²SCAN+rVV10", "starting_structure": "a calculated one from the Alexandria database"}}, "values": {"exfoliation_energy_meV_per_Å2": 23.2, "exfoliation_energy_meV_per_atom": 44, "layer_band_gap_eV": 0.0, "layer_states_at_fermi_level_per_eV_per_atom": 0.35, "layer_work_function_eV": 4.86, "layer_magnetic_order": "ferromagnetic", "layer_net_moment_μB_per_formula_unit": 1.57, "layer_thickness_between_outermost_nuclei_Å": 5.74, "layer_strain_when_freed_percent": {"least": -0.2, "greatest": 0.1}, "layer_spacing_in_the_crystal_Å": 9.14, "shortest_contact_between_layers_Å": 4.19}, "ground_state": {"method": "r²SCAN+rVV10", "program": "dft", "energy_above_hull_meV_per_atom": 167, "magnetic_order": "ferromagnetic", "kind_of_order_is_decided_in_this_method": false}, "notes_on_the_results": {"notes": ["The remaining notes are on the crystal's structure and ground state.", "The crystal's relaxation began in space group P4/nmm with 6 atoms in the primitive cell, and didn't keep that symmetry.", "The magnetic order is undecided, since the lowest states are too close to rank with confidence."]}, "run_times": {"this_property": ["r²SCAN+rVV10 single point, 5 runs (spin-polarised): from 17 s (6 atoms, 272 k-points, cell with vacuum) to 86 s (12 atoms, 1,088 k-points) on 16 vCPUs (AMD EPYC), summing to 3.3 min.", "r²SCAN+rVV10 relaxation in a fixed cell, 4 runs (12 atoms, 136 k-points, spin-polarised, cell with vacuum): from 13 s (3 steps) to 36 s (5 steps) on 16 vCPUs (AMD EPYC), summing to 1.7 min.", "r²SCAN+rVV10 single point with band energies (6 atoms, 272 k-points, bands at 222 k-points, spin-polarised, cell with vacuum): 20 s on 16 vCPUs (AMD EPYC).", "Together these used 85 vCPU-minutes."]}}